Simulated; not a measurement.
{"formula": "Co7Ni2", "space_group": "P-31m", "property": "magnetic ground state among collinear orders", "method": {"name": "r²SCAN", "program": "dft", "known_error": "On metals of V to Ni other than oxides and halides in our tests, it told rightly whether a magnet has a net moment or is an antiferromagnet in 82 of 96, made strong magnets' net moments 14% too large on average, and gave moments to 13 of 22 that have no magnetic order. Its competing phases and elements may have used one too. Put on one zero, their energies agreed within 0.13 meV per atom in nine of ten, but about one magnetic run in fifty ended in another state."}, "notes": ["The moments are spins alone, and a site's is that within a sphere whose radius is about 0.4 of its atom's shortest bond.", "A label such as Co1 counts that element's sites, in the structure's order.", "Moments that are too large can reverse the polarisation's sign, as they do in iron.", "r²SCAN puts the magnetic metals Cr, Fe and Co too low in energy beside many of their compounds, so one that has been made can seem unstable, most of all where that element is among its competing phases.", "In our tests r²SCAN made most magnetic metals' net moments too large, a few by over half. A weak moment can be several times too large, and even a large one may not be real."], "caution": "Some of these results are doubtful; see the notes after them.", "values": {"magnetic_order": "ferromagnetic", "kind_of_order_is_decided_in_this_method": true, "net_moment_μB_per_formula_unit": 14.2, "magnetisation_T": 1.72, "site_moments_μB": {"Co1": 2.04, "Co2": 1.94, "Ni": 0.73}, "spin_polarisation_at_fermi_level_percent": -71, "list_of_orders": [{"order": "parallel spins", "energy_meV_per_magnetic_atom": 0}, {"order": "spins opposed in none of the Co2–Co2 pairs at 2.47 Å and all of the Co1–Ni pairs at 2.47 Å (0.5 μB on Ni)", "energy_meV_per_magnetic_atom": 102}, {"order": "spins opposed in 1/3 of the Co2–Co2 pairs at 2.47 Å and none of the Co1–Ni pairs at 2.47 Å", "energy_meV_per_magnetic_atom": 129}]}, "structure": {"cell": {"a": 4.281, "c": 6.063}, "sites": [["Co", "1a", 0, 0, 0], ["Co", "6k", 0.3342, 0, 0.3345], ["Ni", "2c", "1/3", "2/3", 0]], "relaxed_in": "r²SCAN", "starting_structure": "a calculated one from the Alexandria database"}, "ground_state": {"method": "r²SCAN", "program": "dft", "energy_above_hull_meV_per_atom": 32}, "notes_on_the_results": {"notes": ["By their coarse meshes of k-points, the list's energies can be several meV off.", "The polarisation is averaged over about 0.1 eV, and is negative since it favours the minority spin.", "This is the lowest state found from 13 collinear starts. The list's distances and energies, per Co or Ni atom, are from rougher runs with fewer k-points, on the structure relaxed from parallel spins. The list leaves out further states, from +143 up."]}}